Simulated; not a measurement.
{"formula": "C2H8Cl2CoN4S2", "space_group": "Cc", "property": "relaxed structure and formation energy", "method": {"name": "r²SCAN+rVV10", "program": "dft", "known_error": "On molecular and organic crystals with hydrogen in our tests, none with a Hubbard U, it put 14 formation energies 0.1 eV per atom below their measured enthalpies, and made volumes 5% too small, on average. Its competing phases and elements may have used any of our builds. Put on one zero, their energies agreed within 0.13 meV per atom in nine of ten, but about one magnetic run in fifty ended in another state."}, "notes": ["The hull is built from a list of measured and predicted phases of these elements, in the same method. Most of those were relaxed by a learned potential and then loosely by DFT, which in a few left the potential's cell as it was.", "In our tests the cohesive energies of 22 transition metals missed by 0.4 eV per atom on average, and a compound carries its elements' errors in proportion.", "The formation energy leaves out zero-point energy, which matters with so much hydrogen, and in our tests those of compounds rich in N–H bonds lay 0.06 to 0.19 eV per atom below their measured enthalpies.", "The cohesive energy is relative to free atoms, and not to free molecules.", "An organic compound can lie far above the hull and still keep, since its bonds change only over high barriers.", "The groups are judged by their atoms' distances, and leave out bonds to metals.", "A label such as C1 counts that element's sites, in the structure's order.", "Our list of phases has no other structure of this formula, so none was compared.", "Without a U, the gap in r²SCAN+rVV10 of a compound with moments on an open d shell can be several times too narrow.", "r²SCAN+rVV10 can choose the wrong magnetic order, or give one to a crystal that really has none."], "caution": "Some of these results are doubtful; see the notes after them.", "values": {"formation_energy_eV_per_atom": -0.415, "energy_above_hull_meV_per_atom": 115, "cohesive_energy_eV_per_atom": 3.94, "band_gap_eV": 1.72, "gap_is_direct": false, "least_direct_gap_eV": 1.77, "density_g_per_cm3": 1.96, "volume_Å3_per_atom": 12.57, "magnetic_order": "ferromagnetic", "kind_of_order_is_decided_in_this_method": false, "net_moment_μB_per_formula_unit": 3.0, "covalent_groups_of_non_metals_per_formula_unit": {"CH4N2S": 2}, "dimensions_of_bonding": 0, "is_polar": true, "nearest_neighbours_Å": {"N–H": 1.01, "C–N": 1.32, "C–S": 1.72, "Co–Cl": 2.25}, "neighbours": {"Co": "2 Cl at 2.25 and 2.27 Å and 2 S at 2.27 and 2.28 Å [CoCl₂S₂ tetrahedron, angles 98 to 117°]", "C1 and C2": "2 N at 1.32 to 1.33 Å (119 to 120° apart) and 1 S at 1.72 Å", "N1, N2, N3 and N4": "2 H at 1.01 to 1.02 Å (117 to 119° apart) and 1 C at 1.32 to 1.33 Å", "H1 and H3": "1 N at 1.01 Å, facing 1 Cl at 2.51 to 2.59 Å (N–H···Cl 137 to 146°)", "H2, H4, H5, H6 and H7": "1 N at 1.01 to 1.02 Å, facing 1 Cl at 2.28 to 2.40 Å (N–H···Cl 153 to 172°)", "H8": "1 N at 1.01 Å, facing 1 S at 2.49 Å (N–H···S 142°)", "S1 and S2": "1 C at 1.72 Å and 1 Co at 2.27 to 2.28 Å (C–S–Co 105 to 111°)", "Cl1 and Cl2": "1 Co at 2.25 to 2.27 Å"}, "lowest_mixture_of_other_formulas": [{"formula": "NH4Cl", "space_group": "P-43m", "share_of_atoms": 0.632, "formation_energy_eV_per_atom": -0.706, "structure_is_from": "the Materials Project"}, {"formula": "CoS2", "space_group": "Pa-3", "share_of_atoms": 0.158, "formation_energy_eV_per_atom": -0.504, "structure_is_from": "the Materials Project"}, {"formula": "N2", "space_group": "P4_2/mnm", "share_of_atoms": 0.105, "formation_energy_eV_per_atom": -0.047, "structure_is_from": "the Materials Project"}, {"formula": "C", "share_of_atoms": 0.105}], "energy_above_that_mixture_meV_per_atom": 115}, "structure": {"cell": {"a": 8.205, "b": 11.167, "c": 10.724, "beta": 103.46}, "sites": [["Co", "4a", -0.0094, 0.1798, -0.0009], ["C", "4a", 0.1113, 0.2453, 0.526], ["C", "4a", 0.3364, 0.0359, 0.0796], ["N", "4a", 0.0027, 0.1868, 0.577], ["N", "4a", 0.0672, 0.2793, 0.404], ["N", "4a", 0.288, -0.0018, 0.458], ["N", "4a", 0.4937, 0.0166, 0.1427], ["H", "4a", 0.0337, 0.1593, 0.6692], ["H", "4a", 0.0387, 0.4439, 0.7288], ["H", "4a", 0.0752, 0.4748, 0.0994], ["H", "4a", 0.1655, 0.0053, 0.9118], ["H", "4a", 0.1481, 0.3279, 0.3659], ["H", "4a", 0.3677, 0.044, 0.4159], ["H", "4a", 0.3834, 0.3289, 0.0265], ["H", "4a", 0.4524, 0.2396, 0.8482], ["S", "4a", 0.1988, 0.1021, 0.1577], ["S", "4a", 0.3058, 0.2798, 0.6209], ["Cl", "4a", 0.1083, 0.3378, 0.9208], ["Cl", "4a", 0.3841, 0.4392, 0.331]], "relaxed_in": "r²SCAN+rVV10", "before_relaxation": {"source": "a calculated one from the Materials Cloud three-dimensional crystals database, as copied in the data set Massive Atomic Diversity", "space_group": "Cc", "cell": {"a": 8.069, "b": 11.95, "c": 10.608, "beta": 102.74}, "sites": [["Co", "4a", 0, 0.1917, 0], ["C", "4a", 0.117, 0.2437, 0.526], ["C", "4a", 0.3342, 0.0393, 0.0767], ["N", "4a", 0.0034, 0.1894, 0.5759], ["N", "4a", 0.0778, 0.2782, 0.4039], ["N", "4a", 0.2802, 0.0013, 0.4583], ["N", "4a", 0.493, 0.0202, 0.1406], ["H", "4a", 0.03, 0.1633, 0.6699], ["H", "4a", 0.0396, 0.4402, 0.7267], ["H", "4a", 0.0724, 0.4716, 0.1004], ["H", "4a", 0.1558, 0.0098, 0.9111], ["H", "4a", 0.1662, 0.323, 0.3684], ["H", "4a", 0.3582, 0.0501, 0.4166], ["H", "4a", 0.3805, 0.3225, 0.0243], ["H", "4a", 0.4616, 0.237, 0.844], ["S", "4a", 0.2008, 0.1144, 0.1523], ["S", "4a", 0.3155, 0.2722, 0.622], ["Cl", "4a", 0.1076, 0.3442, 0.9261], ["Cl", "4a", 0.3944, 0.4202, 0.3347]]}}, "notes_on_the_results": {"notes": ["DFT reaches this structure both by itself and after a learned potential has taken the relaxation's first steps. No distortion of lower symmetry was looked for, except any that an order of spins or orbitals brings, so the crystal may be unstable against one.", "Another state ties with parallel spins, which are shown by convention.", "The lowest orders that were compared lie within 1 meV per magnetic atom of each other, so in this method the crystal would order only below about 10 K, if at all, unless other pairs of spins couple more strongly.", "Through its 2 S and 2 Cl, Co shares corners with 2 C. Through its 2 N and 1 S, each C shares a corner with 1 Co.", "The strongest bonds, judged by their lengths, form separate CoC₂N₄H₈S₂Cl₂ groups, and the shortest contact between those is H–Cl at 2.28 Å. Between atoms other than H it is C–N at 3.18 Å.", "The formation energy is relative to ferromagnetic fcc Co (lower in r²SCAN+rVV10 than its usual form), graphite, N₂ molecules, H₂ molecules, orthorhombic S₈ and Cl₂ molecules.", "The magnetic order is undecided, since the lowest states are too close to rank with confidence.", "The gap depends on the order: in r²SCAN+rVV10 and on the same k-points, another state, with opposed spins and no net moment, has a gap that is 0.09 eV wider.", "The band gap is indirect, from Γ to the zone-boundary point k = (0, 1, 0). Both edges of the gap belong to the minority spin. The least direct gap within one spin lies at the zone-boundary point k = (0, 1, 0). Here k is in the reciprocal axes of the conventional cell."]}, "run_times": {"relaxation_and_ground_state": ["The learned potential PET-OMat, first guess at the structure, which DFT may not use (38 atoms): 19 s on 4 vCPUs (AMD EPYC).", "r²SCAN+rVV10 single point, 13 runs: from 11 s (38 atoms, 24 k-points, spin-polarised, light settings) to 34 s (152 atoms, 6 k-points, spin-polarised, light settings) on 16 vCPUs, summing to 3.3 min.", "r²SCAN+rVV10 relaxation, 6 runs (spin-polarised): from 16 s (38 atoms, 18 k-points, 2 steps) to 62 s (76 atoms, 48 k-points, 2 steps) on 16 vCPUs, summing to 3.9 min.", "r²SCAN+rVV10 single point with band energies, 2 runs (38 atoms, 96 k-points, spin-polarised): 35 s (bands at 10 k-points) and 57 s (bands at 55 k-points) on 16 vCPUs (AMD EPYC).", "Together these used 2.3 vCPU-hours."]}}